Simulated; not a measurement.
{"formula": "Y3NbN4", "space_group": "Cmmm", "property": "Bader charges", "method": {"name": "r²SCAN, with Bader's analysis of the density", "program": "our DFT code", "known_error": "In our tests on over 100 crystals, our DFT code's and VASP's mean charges of an element differed by 0.01 e in the median, and by about 0.3 e at most, in perchlorates, where our DFT code's match a calculation with all the electrons."}, "notes": ["Sites are numbered by element in the order of the structure's list, and are given only where an element's atoms differ by 0.05 e or more.", "A Bader charge is not an oxidation state: in a salt it's usually smaller, and in an alloy it also counts how the atoms share the space.", "Our own script averages the atoms' charges, and gives any maximum of the density on a bond between two like atoms of a non-metal or metalloid to those atoms.", "Electrons between the atoms, as in an electride, count as an atom's unless the density has a maximum there."], "values": {"mean_charges_e": {"Y": 1.87, "Nb": 2.0, "N": -1.9}, "charges_of_unlike_sites_e": {"Y1": 1.81, "Y2": 1.89}, "mean_basin_volumes_Å3": {"Y": 12.6, "Nb": 12.1, "N": 14.1}}, "structure": {"cell": {"a": 6.735, "b": 9.461, "c": 3.343}, "sites": [["Y", "2a", 0, 0, 0], ["Y", "4f", 0.25, 0.25, 0.5], ["Nb", "2b", 0.5, 0, 0], ["N", "4h", 0.2672, 0, 0.5], ["N", "4i", 0, 0.2633, 0]], "relaxed_in": "r²SCAN", "starting_structure": "a calculated one from the Alexandria database"}, "ground_state": {"method": "r²SCAN", "program": "our DFT code", "energy_above_hull_meV_per_atom": 72, "magnetic_order": "none"}, "run_times": {"this_property": ["Our DFT code, r²SCAN single point with Bader charges (8 atoms, 864 k-points): 22 s on 4 vCPUs (Intel Xeon)."]}}